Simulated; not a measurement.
{"formula": "ScGaAl2O6", "space_group": "C2/c", "property": "electric field gradients and quadrupole couplings", "method": {"name": "r²SCAN", "program": "dft", "known_error": "In our tests on 74 crystals, 83 quadrupole couplings of various elements lay typically 10% from the measured ones, and within 25% four times in five, though small ones can be far off."}, "notes": ["The gradients are for atoms at rest. Vzz is the tensor's principal value of largest size. A coupling is the size of eQVzz/h, for the isotope's tabulated quadrupole moment Q (Stone, IAEA, INDC(NDS)-0833, 2021). A site's number counts its element's sites in the structure's order.", "The remaining notes are on the crystal's structure and ground state.", "The gap in r²SCAN is typically 20 to 30% too narrow, by our tests."], "caution": "Some of these results are doubtful; see the notes after them.", "structure": {"cell": {"a": 9.406, "b": 8.906, "c": 5.142, "beta": 99.63}, "sites": [["Sc", "4e", 0, 0.0984, 0.25], ["Ga", "4e", 0, 0.7178, 0.25], ["Al", "8f", 0.19, 0.4106, 0.2968], ["O", "8f", 0.1105, 0.2637, 0.0979], ["O", "8f", 0.1184, 0.0947, 0.6336], ["O", "8f", 0.1367, 0.4226, 0.6148]], "relaxed_in": "r²SCAN", "starting_structure": "a calculated one from the Alexandria database"}, "values": {"sites": {"Sc": {"Vzz_1e21_V_per_m2": 2.83, "asymmetry": 0.45, "isotope": "45Sc", "quadrupole_coupling_size_MHz": 15.1, "highest_NQR_line_MHz": 3.16}, "Ga": {"Vzz_1e21_V_per_m2": -8.11, "asymmetry": 0.35, "isotope": "69Ga", "quadrupole_coupling_size_MHz": 33.5, "highest_NQR_line_MHz": 17.1}, "Al": {"Vzz_1e21_V_per_m2": -1.4, "asymmetry": 0.11, "Vzz_axis": "at 26° to its shortest bond (to O)", "isotope": "27Al", "quadrupole_coupling_size_MHz": 4.95, "highest_NQR_line_MHz": 1.48}, "O1": {"Vzz_1e21_V_per_m2": 6.37, "asymmetry": 0.68, "isotope": "17O", "quadrupole_coupling_size_MHz": 3.95, "highest_NQR_line_MHz": 1.1}, "O2": {"Vzz_1e21_V_per_m2": -2.58, "asymmetry": 0.82, "isotope": "17O", "quadrupole_coupling_size_MHz": 1.6, "highest_NQR_line_MHz": 0.436}, "O3": {"Vzz_1e21_V_per_m2": -6.67, "asymmetry": 0.45, "isotope": "17O", "quadrupole_coupling_size_MHz": 4.13, "highest_NQR_line_MHz": 1.19}}}, "ground_state": {"method": "r²SCAN", "program": "dft", "energy_above_hull_meV_per_atom": 64, "magnetic_order": "none"}, "notes_on_the_results": {"notes": ["Among the atoms of Al, Vzz lies along 2 different directions.", "By Löwdin's projections, Al's p orbital along the axis of Vzz holds 0.41 electrons, and the two across it 0.39 each on average. These counts move charge from anions to cations, so they compare only between sites with like neighbours, and to about 0.03 electron. In our tests an imbalance of under 0.2 electron followed the gradient poorly.", "Where the asymmetry is near 1, Vzz's sign and axis say little."]}, "run_times": {"this_property": ["r²SCAN single point with electric field gradients (20 atoms, 196 k-points): 9 s on 16 vCPUs (AMD EPYC).", "r²SCAN single point (20 atoms, 196 k-points): 12 s on 16 vCPUs (AMD EPYC).", "Together these used 5.6 vCPU-minutes."]}}